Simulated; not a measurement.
{"formula": "CaSnO3", "space_group": "Pnma", "property": "the elastic constants, and the bulk, shear and Young's moduli", "method": {"name": "small strains, starting from the crystal as relaxed in PBEsol", "program": "our DFT code", "run_in": "PBEsol", "as_run": ["Our DFT code strained the relaxed crystal, in PBEsol."], "in_general": "The cell is strained slightly along each independent direction, its atoms are relaxed, and the elastic constants are read from the stresses, in the ground state's own method and magnetic order. The moduli are Hill's means for a dense polycrystal at 0 K. They say how a perfect crystal gives at first, and nothing of when it yields or breaks. Our DFT code, VASP or ABINIT gives the forces and stresses, and our own scripts fit the constants to them. Outside our DFT code they also relax the atoms, and they correct VASP's stress for its cutoff."}, "notes": ["Our DFT code strained the relaxed crystal, in PBEsol."], "structure": {"cell": {"a": 5.687, "b": 7.89, "c": 5.506}, "sites": [["Ca", "4c", 0.0551, 0.25, 0.4848], ["Sn", "4a", 0, 0, 0], ["O", "4c", 0.4578, 0.25, 0.6081], ["O", "8d", 0.2002, 0.5567, 0.6965]], "relaxed_in": "PBEsol", "starting_structure": "a measured one from the Crystallography Open Database"}, "values": {"bulk_modulus_in_GPa": 156, "shear_modulus_in_GPa": 81, "Young's_modulus_in_GPa": 208}, "notes_on_the_results": {"notes": ["Elastic constants in GPa (atoms relaxed under strains of about 1%, x along a and y in the plane of a and b): C₁₁ = 287, C₁₂ = 97.2, C₁₃ = 115, C₂₂ = 263, C₂₃ = 95.0, C₃₃ = 247, C₄₄ = 71.7, C₅₅ = 83.8, C₆₆ = 90.9.", "A polycrystal, by Hill's mean: bulk modulus 156 GPa, shear modulus 81.5 GPa, Young's modulus 208 GPa, Poisson's ratio 0.28."]}, "run_times": {"this_calculation": ["Our DFT code, PBEsol relaxation in a fixed cell for the elastic constants, 6 runs (20 atoms, 72 k-points): from 7 s to 10 s (both of those: 4 steps) on 16 vCPUs (AMD EPYC), summing to 49 s.", "Our DFT code, PBEsol relaxation in a fixed cell for the elastic constants (20 atoms, 72 k-points, 1 step): 17 s on 4 vCPUs (Intel Xeon).", "Together these used 14 vCPU-minutes."]}}